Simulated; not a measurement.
{"formula": "Yb2ZnOsO6", "space_group": "C2/m", "property": "altermagnetism and spin splitting", "method": {"name": "r²SCAN", "program": "dft", "known_error": "Its classing of a given order agreed with a second analysis for all 137 antiferromagnets in our tests, so it is as sure as the calculated order and structure."}, "notes": ["These values belong to the calculated collinear order, which may well not be the real one, and another order would have others.", "The values leave out spin–orbit coupling.", "The remaining notes are on the crystal's structure and ground state.", "r²SCAN binds trivalent Yb too weakly, by about 0.6 eV for each Yb atom beyond its usual error, and divalent YbCl₂ by 0.4, in our tests against measurement. It also puts Yb's filled 4f levels too high, which narrows the gap of a compound of divalent Yb or closes it.", "The magnetic orders were compared without spin–orbit coupling, which is strong on Os, and can change which is lowest.", "r²SCAN can give a metal moments that are too large, or that the real one lacks, and can choose the wrong order."], "caution": "The crystal's structure or ground state is in some doubt; see the notes after the results.", "structure": {"cell": {"a": 9.558, "b": 5.425, "c": 5.461, "beta": 124.24}, "sites": [["Yb", "4i", 0.249, 0, 0.7216], ["Zn", "2a", 0, 0, 0], ["Os", "2d", 0, 0.5, 0.5], ["O", "4i", 0.2646, 0, 0.1465], ["O", "8j", 0.0687, 0.2521, 0.3244]], "relaxed_in": "r²SCAN", "starting_structure": "a calculated one from the Alexandria database"}, "values": {"is_altermagnet": false, "largest_spin_moment_within_a_sphere_μB": 1.3}, "ground_state": {"method": "r²SCAN", "program": "dft", "energy_above_hull_meV_per_atom": 81, "magnetic_order": "antiferromagnetic"}, "notes_on_the_results": {"notes": ["In the calculated order, Os spins are opposed in all of the Os–Os pairs at 5.43 Å and in none at 5.46 Å. In the calculated order, Yb spins are opposed in half of the Yb–Yb pairs at 3.64 Å and in all at 3.94 Å. The real crystal's pattern can be another.", "It isn't an altermagnet, since a translation takes one spin's atoms to the other's, which makes the two spins' bands the same at every k-point. None of the orders that were searched is one.", "The remaining notes are on the crystal's structure and ground state.", "In its magnetic order, a distortion strains the crystal by up to 0.3% and shifts atoms by up to 0.01 Å, which is averaged out in the structure that is given.", "With an open 4f shell on Yb, the crystal may really have a gap: in our tests r²SCAN left none in NaYbS₂, to which HSE06 gave 2.2 eV."]}}